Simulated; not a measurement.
{"formula": "K3Ce3MnS8", "space_group": "R-3m", "property": "relaxed structure and formation energy", "method": {"name": "r²SCAN+rVV10", "program": "dft", "known_error": "On compounds with a large volume per atom in our tests, it missed measured formation enthalpies by 0.06 eV per atom and volumes by 1.7% on average. Its competing phases and elements may have used any of our builds. Put on one zero, their energies agreed within 0.13 meV per atom in nine of ten, but about one magnetic run in fifty ended in another state."}, "notes": ["A learned potential took the relaxation's first steps, and DFT finished it. No distortion of lower symmetry was looked for, except any that an order of spins or orbitals brings, so the crystal may be unstable against one.", "The hull is built from a list of measured and predicted phases of these elements, in the same method. Most of those were relaxed by a learned potential and then loosely by DFT, which in a few left the potential's cell as it was.", "In our tests the cohesive energies of 22 transition metals missed by 0.4 eV per atom on average, and a compound carries its elements' errors in proportion.", "The states at the Fermi level are averaged over about 0.1 eV.", "A label such as S1 counts that element's sites, in the structure's order.", "Our list of phases has no other structure of this formula, so none was compared.", "r²SCAN leaves the 4f electron of trivalent Ce at the Fermi level, which can make an insulator a metal. A partly filled 4f shell has several states in r²SCAN, and a calculation can end in one that is up to 0.1 eV per atom above the lowest.", "Without a U, r²SCAN+rVV10 can turn an insulating sulfide or selenide with moments into a metal, as r²SCAN did GaV₄S₈ in our tests, though most such metals had no gap in HSE06 either.", "r²SCAN+rVV10 can give a metal moments that are too large, or that the real one lacks, and can choose the wrong order.", "The moment on Ce is the spin alone, without the orbital moment, which opposes the spin and is usually larger."], "caution": "Some of these results are doubtful; see the notes after them.", "values": {"formation_energy_eV_per_atom": -1.818, "energy_above_hull_meV_per_atom": 69, "cohesive_energy_eV_per_atom": 4.74, "band_gap_eV": 0.0, "states_at_fermi_level_per_eV_per_atom": 0.98, "unenhanced_sommerfeld_coefficient_mJ_per_K2_per_mol_of_atoms": 2.31, "density_g_per_cm3": 3.42, "volume_Å3_per_atom": 27.47, "magnetic_order": "ferromagnetic", "kind_of_order_is_decided_in_this_method": false, "net_moment_μB_per_formula_unit": 6.0, "dimensions_of_bonding": 3, "is_polar": false, "nearest_neighbours_Å": {"Mn–S": 2.67, "Ce–S": 2.75, "K–S": 3.15}, "neighbours": {"K": "6 S (2 at 3.15 and 4 at 3.21 Å) [KS₆ octahedron, angles 75 to 105°]", "Ce": "6 S (4 at 2.75 and 2 at 2.79 Å) [CeS₆ octahedron, angles 82 to 98°]", "Mn": "6 S at 2.67 Å [MnS₆ octahedron, angles 86 to 94°]", "S1": "3 Ce at 2.79 Å and 3 K at 3.15 Å", "S2": "1 Mn at 2.67 Å, 2 Ce at 2.75 Å and 2 K at 3.21 Å"}, "lowest_mixture_of_other_formulas": [{"formula": "KCeS2", "space_group": "R-3m", "share_of_atoms": 0.521, "formation_energy_eV_per_atom": -2.144, "structure_is_from": "the Materials Project"}, {"formula": "KCe2S6", "space_group": "Immm", "share_of_atoms": 0.229, "formation_energy_eV_per_atom": -1.72, "structure_is_by_analogy": true}, {"formula": "K2Mn3S4", "space_group": "P2/c", "share_of_atoms": 0.2, "formation_energy_eV_per_atom": -1.298, "structure_is_from": "the Materials Project"}, {"formula": "Ce3S5", "space_group": "Pnma", "share_of_atoms": 0.051, "formation_energy_eV_per_atom": -2.321, "structure_is_by_analogy": true}], "energy_above_that_mixture_meV_per_atom": 69}, "structure": {"cell": {"a": 8.059, "c": 21.978}, "sites": [["K", "9d", 0.5, 0, 0.5], ["Ce", "9e", 0.5, 0, 0], ["Mn", "3a", 0, 0, 0], ["S", "6c", 0, 0, 0.2634], ["S", "18h", 0.1621, 0.8379, 0.0646]], "relaxed_in": "r²SCAN+rVV10", "before_relaxation": {"source": "a calculated one from the Alexandria database", "space_group": "R-3m", "cell": {"a": 8.101, "c": 22.297}, "sites": [["K", "9d", 0.5, 0, 0.5], ["Ce", "9e", 0.5, 0, 0], ["Mn", "3a", 0, 0, 0], ["S", "6c", 0, 0, 0.2644], ["S", "18h", 0.1606, 0.8394, 0.0631]]}}, "notes_on_the_results": {"notes": ["Through its 6 S, Ce shares edges with 4 Ce and 2 Mn. Through its 6 S, Mn shares edges with 6 Ce. That count leaves out K.", "The formation energy is relative to bcc K, fcc Ce, antiferromagnetic δ-Mn (lower in r²SCAN+rVV10 than its usual form) and orthorhombic S₈.", "The magnetic order is undecided, since the runs disagree on how the lowest states rank.", "Any gap is under 0.05 eV. Its Fermi level lies less than 0.1 eV below a gap of about 0.4 eV, with 2 holes between them for every 15 atoms."]}, "run_times": {"relaxation_and_ground_state": ["The learned potential PET-OMat, first guess at the structure, which DFT may not use (15 atoms): 8 s on 4 vCPUs (AMD EPYC).", "r²SCAN+rVV10 single point, 3 runs (15 atoms, spin-polarised): from 80 s to 6.2 min (both of those: 3×3×3 k-mesh, light settings) on 4 vCPUs, summing to 9.7 min.", "r²SCAN+rVV10 single point, 5 runs (spin-polarised): from 19 s (15 atoms, 108 k-points, light settings) to 2.3 min (15 atoms, 6×6×6 k-mesh) on 16 vCPUs, summing to 5.9 min.", "r²SCAN+rVV10 relaxation (15 atoms, 100 k-points, spin-polarised, 5 steps): 2.4 min on 16 vCPUs (Intel Xeon).", "r²SCAN+rVV10 single point, 5 runs (spin-polarised): from 16 s (30 atoms, 49 k-points, light settings) to 61 s (30 atoms, 108 k-points) on 16 vCPUs (Intel Xeon), summing to 2.8 min.", "r²SCAN+rVV10 single point, 3 runs (15 atoms, 3×3×3 k-mesh, spin-polarised, light settings): 55 to 96 s each on 4 vCPUs (Intel Xeon), summing to 3.5 min.", "r²SCAN+rVV10 relaxation, 2 runs (15 atoms, spin-polarised): 2.4 min (6×6×6 k-mesh, 2 steps) and 2.6 min (105 k-points, 10 steps) on 16 vCPUs (Intel Xeon).", "r²SCAN+rVV10 single point with band energies, 2 runs (15 atoms, 6×6×6 k-mesh, spin-polarised): 2.1 min (bands at 58 k-points) and 2.8 min (bands at 152 k-points) on 16 vCPUs (Intel Xeon).", "Together these used 6.5 vCPU-hours."]}}